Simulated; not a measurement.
{"formula": "Ca3PdAu", "space_group": "P2_1/c", "property": "plasma frequency and Fermi velocity", "method": {"name": "r²SCAN", "program": "The DFT code and BoltzTraP2 26.3.1", "known_error": "In our tests on 28 metals, its plasma frequencies missed the measured ones by 13% in the median and were mostly too high, most of all in the magnets Fe and FeSn, at 1.7 and 2.6 times the measured."}, "notes": ["BoltzTraP2 interpolated the bands from 2156 irreducible k-points. The sums over the Fermi surface are at 300 K, without spin–orbit coupling. The plasma frequency is Drude's, unscreened. All electrons are taken to have one mean free path λ, which isn't calculated. Correlations that make electrons heavier are left out."], "values": {"plasma_frequency_eV": 2.61, "rms_fermi_velocity_1e5_m_per_s": 3.59, "resistivity_times_mean_free_path_1e-16_ohm_m2": 27.5, "lowest_plasma_frequency_eV": 2.26, "highest_plasma_frequency_eV": 2.82, "resistivity_times_mean_free_path_along_best_axis_1e-16_ohm_m2": 23.1, "resistivity_times_mean_free_path_along_worst_axis_1e-16_ohm_m2": 36.8}, "structure": {"cell": {"a": 8.949, "b": 7.593, "c": 8.284, "beta": 103.78}, "sites": [["Ca", "4e", 0.0538, 0.0033, 0.2122], ["Ca", "4e", 0.2803, 0.6464, 0.0995], ["Ca", "4e", 0.3561, 0.1903, 0.9788], ["Pd", "4e", 0.06, 0.1736, 0.524], ["Au", "4e", 0.4163, 0.5431, 0.8]], "relaxed_in": "r²SCAN", "starting_structure": "a calculated one from the Alexandria database"}, "ground_state": {"method": "r²SCAN", "program": "dft", "energy_above_hull_meV_per_atom": 29, "magnetic_order": "none"}, "notes_on_the_results": {"notes": ["The plasma frequency is 2.82 eV along b, 2.72 at 7° from c and 2.26 at 7° from the normal to the bc plane, with a root mean square of 2.61. On their own k-mesh, these sums have 0.55 states per eV and atom at the Fermi level.", "The resistivity times λ is 23.1 × 10⁻¹⁶ Ω m² along b, 25.8 at 5° from the normal to the ab plane and 36.8 at 5° from a, with a harmonic mean of 27.5."]}, "run_times": {"this_property": ["r²SCAN single point with band energies, 12 runs (20 atoms, 90 k-points): from 19 s (bands at 48 k-points) to 1.9 min (bands at 718 k-points) on 16 vCPUs (AMD EPYC), summing to 14 min.", "BoltzTraP2, band interpolation and Boltzmann transport, 5 runs (20 atoms): from 2 s (7 bands, 48 irreducible k-points) to 22 s (9 bands, 2,156 irreducible k-points) on 4 vCPUs (AMD EPYC), summing to 34 s.", "Together these used 3.7 vCPU-hours."]}}